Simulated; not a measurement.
{"formula": "NbVMo4", "space_group": "P4/mmm", "property": "electric field gradients and quadrupole couplings", "method": {"name": "r²SCAN", "program": "dft", "known_error": "In our tests on 74 crystals, 83 quadrupole couplings of various elements lay typically 10% from the measured ones, and within 25% four times in five, though small ones can be far off."}, "notes": ["The gradients are for atoms at rest. Vzz is the tensor's principal value of largest size. A coupling is the size of eQVzz/h, for the isotope's tabulated quadrupole moment Q (Stone, IAEA, INDC(NDS)-0833, 2021). A site's number counts its element's sites in the structure's order."], "caution": "Some of these results are doubtful; see the notes after them.", "values": {"sites": {"Nb": {"Vzz_1e21_V_per_m2": 1.29, "asymmetry": 0.0, "Vzz_axis": "along c", "isotope": "93Nb", "quadrupole_coupling_size_MHz": 10.0, "highest_NQR_line_MHz": 1.67}, "V": {"Vzz_1e21_V_per_m2": -0.61, "asymmetry": 0.0, "isotope": "51V", "quadrupole_coupling_size_MHz": 0.77, "highest_NQR_line_MHz": 0.165}, "Mo1": {"Vzz_1e21_V_per_m2": -1.32, "asymmetry": 0.0, "isotope": "95Mo", "quadrupole_coupling_size_MHz": 0.704, "highest_NQR_line_MHz": 0.211}, "Mo2": {"Vzz_1e21_V_per_m2": 1.3, "asymmetry": 0.0, "isotope": "95Mo", "quadrupole_coupling_size_MHz": 0.689, "highest_NQR_line_MHz": 0.207}}}, "structure": {"cell": {"a": 3.144, "c": 9.446}, "sites": [["Nb", "1a", 0, 0, 0], ["V", "1d", 0.5, 0.5, 0.5], ["Mo", "2g", 0, 0, 0.3384], ["Mo", "2h", 0.5, 0.5, 0.1752]], "relaxed_in": "r²SCAN", "starting_structure": "a calculated one from the Alexandria database"}, "ground_state": {"method": "r²SCAN", "program": "dft", "energy_above_hull_meV_per_atom": 10, "magnetic_order": "none"}, "notes_on_the_results": {"notes": ["At Nb, a coarser mesh of k-points changes the gradient by 7%.", "By Löwdin's projections, Nb's d orbitals hold 4.28 electrons, and dxy + dx²−y² − (dxz + dyz)/2 − dz² is +0.03, with z along the axis of Vzz. These counts move charge from anions to cations, so they compare only between sites with like neighbours, and to about 0.03 electron. A positive imbalance makes Vzz more positive, but uneven p orbitals, which aren't counted, often outweigh it.", "At V, Mo1 and Mo2, a coarser mesh of k-points may change the gradient by up to a quarter, or by 0.04 × 10²¹ V/m² where it is small."]}, "run_times": {"this_property": ["r²SCAN single point with electric field gradients (6 atoms, 3,888 k-points): 10 s on 16 vCPUs (AMD EPYC).", "r²SCAN single point with electric field gradients (6 atoms, 1,960 k-points): 20 s on 4 vCPUs (AMD EPYC).", "r²SCAN single point (6 atoms, 968 k-points): 28 s on 4 vCPUs (Intel Xeon).", "Together these used 5.9 vCPU-minutes."]}}